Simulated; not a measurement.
{"formula": "LiTi2CoIr2Al2", "space_group": "P-4m2", "property": "plasma frequency and Fermi velocity", "method": {"name": "r²SCAN", "program": "The DFT code and BoltzTraP2 26.3.1", "known_error": "In our tests on 28 metals, its plasma frequencies missed the measured ones by 13% in the median and were mostly too high, most of all in the magnets Fe and FeSn, at 1.7 and 2.6 times the measured."}, "notes": ["BoltzTraP2 interpolated the bands from 245 irreducible k-points. The sums over the Fermi surface are at 300 K, without spin–orbit coupling. The plasma frequency is Drude's, unscreened. All electrons are taken to have one mean free path λ, which isn't calculated. Correlations that make electrons heavier are left out.", "These are the figures of the magnetic order that is given, and can change much with that order.", "The remaining notes are on the crystal's structure and ground state.", "r²SCAN puts the magnetic metals Cr, Fe and Co too low in energy beside many of their compounds, so one that has been made can seem unstable, most of all where that element is among its competing phases.", "r²SCAN can give a metal moments that are too large, or that the real one lacks, and can choose the wrong order."], "values": {"plasma_frequency_eV": 3.01, "rms_fermi_velocity_1e5_m_per_s": 2.82, "resistivity_times_mean_free_path_1e-16_ohm_m2": 16.2, "lowest_plasma_frequency_eV": 2.68, "highest_plasma_frequency_eV": 3.16, "resistivity_times_mean_free_path_along_best_axis_1e-16_ohm_m2": 14.4, "resistivity_times_mean_free_path_along_worst_axis_1e-16_ohm_m2": 21.6}, "structure": {"cell": {"a": 4.26, "c": 6.046}, "sites": [["Li", "1a", 0, 0, 0], ["Ti", "2g", 0, 0.5, 0.2527], ["Co", "1c", 0.5, 0.5, 0.5], ["Ir", "1b", 0.5, 0.5, 0], ["Ir", "1d", 0, 0, 0.5], ["Al", "2g", 0, 0.5, 0.7481]], "relaxed_in": "r²SCAN", "starting_structure": "a calculated one from the Open Quantum Materials Database"}, "ground_state": {"method": "r²SCAN", "program": "dft", "energy_above_hull_meV_per_atom": 6, "magnetic_order": "antiferromagnetic"}, "notes_on_the_results": {"notes": ["The plasma frequency is 3.16 eV in the ab plane and 2.68 along c, with a root mean square of 3.01. On their own k-mesh, these sums have 0.60 states per eV and atom at the Fermi level.", "The resistivity times λ is 14.4 × 10⁻¹⁶ Ω m² in the ab plane and 21.6 along c, with a harmonic mean of 16.2."]}, "run_times": {"this_property": ["r²SCAN single point with band energies, 5 runs (16 atoms, 384 k-points, spin-polarised): from 22 s (bands at 100 k-points) to 1.9 min (bands at 320 k-points) on 16 vCPUs, summing to 5.3 min.", "BoltzTraP2, band interpolation and Boltzmann transport, 3 runs (16 atoms, 12 bands): from 4 s (45 irreducible k-points) to 5 s (245 irreducible k-points) on 4 vCPUs (AMD EPYC), summing to 14 s.", "Together these used 86 vCPU-minutes."]}}